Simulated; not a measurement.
{"formula": "Ca5MgN", "space_group": "Immm", "property": "Bader charges", "method": {"name": "r²SCAN+rVV10, with Bader's analysis of the density", "program": "our DFT code", "known_error": "In our tests on over 100 crystals, our DFT code's and VASP's mean charges of an element differed by 0.01 e in the median, and by about 0.3 e at most, in perchlorates, where our DFT code's match a calculation with all the electrons."}, "notes": ["Sites are numbered by element in the order of the structure's list, and are given only where an element's atoms differ by 0.05 e or more.", "A Bader charge is not an oxidation state: in a salt it's usually smaller, and in an alloy it also counts how the atoms share the space.", "Our own script averages the atoms' charges, and gives any maximum of the density on a bond between two like atoms of a non-metal or metalloid to those atoms.", "Electrons between the atoms, as in an electride, count as an atom's unless the density has a maximum there."], "caution": "The crystal's structure or ground state is in some doubt; see the notes after the results.", "structure": {"cell": {"a": 5.052, "b": 7.186, "c": 11.94}, "sites": [["Ca", "2a", 0, 0, 0], ["Ca", "8l", 0, 0.2616, 0.3613], ["Mg", "2d", 0.5, 0, 0.5], ["N", "2b", 0, 0.5, 0.5]], "relaxed_in": "r²SCAN+rVV10", "starting_structure": "a calculated one from the Alexandria database"}, "values": {"mean_charges_e": {"Ca": 1.07, "Mg": -3.23, "N": -2.14}, "charges_of_unlike_sites_e": {"Ca1": 1.02, "Ca2": 1.09}, "mean_basin_volumes_Å3": {"Ca": 21.8, "Mg": 86.0, "N": 21.9}}, "ground_state": {"method": "r²SCAN+rVV10", "program": "our DFT code", "energy_above_hull_meV_per_atom": 76, "magnetic_order": "ferromagnetic", "kind_of_order_is_decided_in_this_method": false}, "notes_on_the_results": {"notes": ["The remaining notes are on the crystal's structure and ground state.", "The crystal's relaxation began in space group C2/c with 14 atoms in the primitive cell, and ended within 0.03 Å of the higher symmetry of space group Immm.", "The magnetic order is undecided, since a rougher run with opposed spins, which are slight within the atomic spheres, ended near or below parallel spins and wasn't followed up. DFT often gives a metal weak moments that the real one lacks, so this one's may not be real."]}, "run_times": {"this_property": ["Our DFT code, r²SCAN+rVV10 single point with Bader charges, 2 runs (14 atoms, 240 k-points, spin-polarised): 1.9 to 3.0 min each on 16 vCPUs (AMD EPYC)."]}}